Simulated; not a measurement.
{"formula": "Ag2BeSnS4", "space_group": "I-42m", "property": "electronic permittivity and Born charges", "method": {"name": "HSE06 perturbation theory, with the ions held, on the structure from r²SCAN", "program": "dft", "known_error": "In our tests of HSE06 on 19 crystals without moments, the electronic permittivity was typically 2% from the measured one, and at worst 35% too low."}, "notes": ["The indices and the reflectance, at normal incidence, hold well below the gap and above the vibrations, and the polarisability is by Clausius and Mossotti's relation. A single permittivity is a mean over directions, and the single index and the reflectance follow from the mean electronic permittivity. The principal indices are listed lowest first, and the birefringence is their spread.", "Tensors have x along a and y in the plane of a and b, and a Born tensor is that of the atom at its site's listed position, with a row for each direction of the field.", "The structure's stability wasn't tested in HSE06.", "The values leave out spin–orbit coupling.", "The remaining notes are on the crystal's structure and ground state.", "r²SCAN puts Cu's and Ag's filled d levels too high, so such a compound's gap is typically 0.6 to 1.1 eV too narrow, and can close."], "caution": "Some of these results are doubtful; see the notes after them.", "values": {"electronic_permittivity": 5.97, "refractive_index": 2.44, "principal_refractive_indices": [2.422, 2.422, 2.485], "birefringence": 0.062, "reflectance_below_the_gap": 0.176, "electronic_polarisability_Å3_per_formula_unit": 25.2, "electronic_permittivity_tensor": [[5.87, 0, 0], [0, 5.87, 0], [0, 0, 6.17]], "born_charges_e": [{"site": "Ag", "mean": 1.09, "tensor": [[0.96, -0.06, 0], [0.06, 0.96, 0], [0, 0, 1.35]]}, {"site": "Be", "mean": 1.78, "tensor": [[1.99, 0, 0], [0, 1.99, 0], [0, 0, 1.35]]}, {"site": "Sn", "mean": 3.19, "tensor": [[3.42, 0, 0], [0, 3.42, 0], [0, 0, 2.74]]}, {"site": "S", "mean": -1.79, "tensor": [[-1.84, -0.54, -0.06], [-0.54, -1.84, -0.06], [0.1, 0.1, -1.7]]}]}, "structure": {"cell": {"a": 5.25, "c": 12.269}, "sites": [["Ag", "4d", 0, 0.5, 0.25], ["Be", "2a", 0, 0, 0], ["Sn", "2b", 0, 0, 0.5], ["S", "8i", 0.2258, 0.2258, 0.108]], "relaxed_in": "r²SCAN", "starting_structure": "a calculated one, made by putting other elements into a structure from the Materials Project or the Crystallography Open Database and relaxing it with the learned potential PET-OMat"}, "ground_state": {"method": "r²SCAN", "program": "dft", "energy_above_hull_meV_per_atom": 36, "magnetic_order": "none"}, "notes_on_the_results": {"notes": ["Where the gap without exact exchange is narrow or closed, as it is here, HSE06's electronic permittivity can be far off."]}, "run_times": {"this_property": ["HSE06 single point (8 atoms, 75 k-points): 16 s on 16 vCPUs (AMD EPYC).", "HSE06 DFPT permittivity and Born charges with their ground state (8 atoms, 75 k-points, 144-point k-mesh for the field's response in a reduced basis, 672-point k-mesh for the sum of the electric susceptibility, 3×3×3 k-mesh for the exact exchange in that response): 19 min on 32 vCPUs (AMD EPYC).", "Together these used 10 vCPU-hours."]}}